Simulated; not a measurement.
{"formula": "TlAg2AuF8", "space_group": "P-1", "property": "relaxed structure and formation energy", "method": {"name": "r²SCAN", "program": "dft", "known_error": "On oxides and halides in our tests, it missed measured formation enthalpies by 0.07 eV per atom and volumes by 1% on average. Its competing phases and elements may have used any of our builds. Put on one zero, their energies agreed within 0.13 meV per atom in nine of ten, but about one magnetic run in fifty ended in another state."}, "notes": ["The values with spin–orbit coupling rest on a further run, with no atom moved. All the others leave it out.", "The hull is built from a list of measured and predicted phases of these elements, in the same method. Most of those were relaxed by a learned potential and then loosely by DFT, which in a few left the potential's cell as it was.", "In our tests the cohesive energies of 22 transition metals missed by 0.4 eV per atom on average, and a compound carries its elements' errors in proportion.", "Without spin–orbit coupling, which lowers free atoms of Tl, Pb, Bi and Po, the cohesive energy is too high.", "A label such as F1 counts that element's sites, in the structure's order.", "The formation energy is relative to hcp Tl, fcc Ag, fcc Au and F₂ molecules.", "Our list of phases has no other structure of this formula, so none was compared.", "r²SCAN puts Cu's and Ag's filled d levels too high, so such a compound's gap is typically 1 to 2 eV too narrow, and can close."], "caution": "Some of these results are doubtful; see the notes after them.", "values": {"formation_energy_eV_per_atom": -1.487, "energy_above_hull_meV_per_atom": 32, "cohesive_energy_eV_per_atom": 3.01, "band_gap_eV": 1.03, "gap_is_direct": true, "least_direct_gap_eV": 1.03, "density_g_per_cm3": 7.13, "volume_Å3_per_atom": 14.93, "magnetic_order": "none", "formation_energy_with_spin_orbit_eV_per_atom": -1.483, "band_gap_with_spin_orbit_eV": 0.99, "least_direct_gap_with_spin_orbit_eV": 0.99, "dimensions_of_bonding": 3, "is_polar": false, "nearest_neighbours_Å": {"Au–F": 1.94, "Tl–F": 2.11, "Ag–F": 2.36}, "neighbours": {"Tl": "6 F (2 at 2.11, 2 at 2.25 and 2 at 2.26 Å) [TlF₆ octahedron, angles 73 to 107°]", "Ag": "7 F at 2.36 to 2.69 Å [1 more F at 2.99 Å]", "Au": "4 F (2 at 1.94 and 2 at 1.95 Å) [AuF₄ square]", "F1": "1 Tl at 2.11 Å and 2 Ag at 2.36 and 2.41 Å", "F2 and F3": "1 Au at 1.94 to 1.95 Å and 2 Ag at 2.42 to 2.69 Å", "F4": "2 Tl at 2.25 and 2.26 Å and 1 Ag at 2.45 Å"}, "shortest_distances_of_other_pairs_Å": {"Ag–Au": 3.56, "Tl–Tl": 3.62, "Ag–Ag": 3.62, "Au–Au": 3.62}, "lowest_mixture_of_other_formulas": [{"formula": "AgAuF4", "space_group": "I4/mcm", "share_of_atoms": 0.5, "formation_energy_eV_per_atom": -1.29, "structure_is_from": "the Materials Project"}, {"formula": "TlAg2F5", "space_group": "Pnma", "share_of_atoms": 0.333, "formation_energy_eV_per_atom": -1.617, "structure_is_from": "Alexandria"}, {"formula": "TlF3", "space_group": "Pnma", "share_of_atoms": 0.167, "formation_energy_eV_per_atom": -2.006, "structure_is_from": "the Materials Project"}], "energy_above_that_mixture_meV_per_atom": 32}, "structure": {"cell": {"a": 3.62, "b": 5.225, "c": 9.548, "alpha": 91.6, "beta": 96.88, "gamma": 88.64}, "sites": [["Tl", "1a", 0, 0, 0], ["Ag", "2i", 0.4112, 0.506, 0.7202], ["Au", "1b", 0, 0, 0.5], ["F", "2i", -0.0462, 0.7012, 0.8468], ["F", "2i", 0.1096, 0.8223, 0.3278], ["F", "2i", 0.2699, 0.3008, 0.458], ["F", "2i", 0.4653, 0.187, 0.9054]], "relaxed_in": "r²SCAN", "before_relaxation": {"source": "a calculated one from the Alexandria database", "space_group": "P-1", "cell": {"a": 3.805, "b": 5.585, "c": 9.152, "alpha": 93.7, "beta": 91.01, "gamma": 92.52}, "sites": [["Tl", "1a", 0, 0, 0], ["Ag", "2i", 0.4795, 0.4876, 0.7368], ["Au", "1b", 0, 0, 0.5], ["F", "2i", 0.0039, 0.7174, 0.8315], ["F", "2i", 0.0467, 0.7976, 0.3144], ["F", "2i", 0.3629, 0.2499, 0.45], ["F", "2i", 0.4956, 0.1923, 0.9212]]}}, "notes_on_the_results": {"notes": ["DFT reaches this structure both by itself and after a learned potential has taken the relaxation's first steps. No distortion of lower symmetry was looked for, except any that an order of spins or orbitals brings, so the crystal may be unstable against one.", "The crystal's relaxation moved far from the starting structure.", "Through its 6 F, Tl shares edges with 2 Tl, and corners with 8 Ag. Through its 7 F, Ag shares edges with 3 Ag and 1 Au, and corners with 4 Tl and 2 Au. Through its 4 F, Au shares edges with 2 Ag, and corners with 4 Ag.", "No lower state came from starting with parallel or opposed spins.", "The band gap is direct, at Γ."]}, "run_times": {"relaxation_and_ground_state": ["The learned potential PET-MAD, first guess at the structure, which DFT may not use (12 atoms): 15 s on 4 vCPUs (Intel Xeon).", "r²SCAN single point, 5 runs (12 atoms): from 9 s (32 k-points, light settings) to 27 s (48 k-points, spin-polarised) on 4 vCPUs (Intel Xeon), summing to 94 s.", "r²SCAN single point (12 atoms, 220 k-points): 14 s on 16 vCPUs (Intel Xeon).", "r²SCAN relaxation, 3 runs (12 atoms): from 7 s (56 k-points, 2 steps) to 22 s (120 k-points, 6 steps) on 16 vCPUs (Intel Xeon), summing to 46 s.", "r²SCAN single point with band energies (12 atoms, 56 k-points, bands at 211 k-points): 28 s on 16 vCPUs (Intel Xeon).", "r²SCAN single point with band energies (12 atoms, 56 k-points, bands at 31 k-points): 23 s on 4 vCPUs (Intel Xeon).", "r²SCAN+SOC single point with band energies (12 atoms, 32 k-points, bands at 11 k-points): 15 s on 16 vCPUs (Intel Xeon).", "Together these used 36 vCPU-minutes."]}}